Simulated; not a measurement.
{"formula": "CsRbBe2As2", "space_group": "Cm", "property": "band gap", "method": {"name": "HSE06, without phonons or spin–orbit coupling, but for the values that name the coupling", "program": "dft", "known_error": "In our tests on 150 semiconductors to which it gave 1 to 4 eV, HSE06 missed the measured gap by 0.3 eV on average, and was up to about 1 eV too narrow in ionic ones."}, "structure": {"cell": {"a": 13.736, "b": 3.85, "c": 6.463, "beta": 106.12}, "sites": [["Cs", "2a", 0, 0, 0], ["Rb", "2a", 0.1801, 0, 0.6195], ["Be", "2a", 0.3067, 0, 0.2298], ["Be", "2a", 0.8741, 0, 0.3879], ["As", "2a", 0.4491, 0, 0.5029], ["As", "2a", 0.7323, 0, 0.1129]], "relaxed_in": "r²SCAN+rVV10", "starting_structure": "a calculated one from the Open Quantum Materials Database"}, "values": {"band_gap_eV": 2.24, "gap_type": "direct", "valence_top_at": "Γ", "conduction_bottom_at": "Γ", "least_direct_gap_eV": 2.24, "band_gap_with_spin_orbit_eV": 2.22}, "ground_state": {"method": "r²SCAN+rVV10", "program": "dft", "energy_above_hull_meV_per_atom": 6, "band_gap_eV": 1.92, "magnetic_order": "none"}, "notes_on_the_results": {"notes": ["The gap with spin–orbit coupling is HSE06's, less the 0.02 eV that the coupling takes from the gap in r²SCAN on this structure."]}, "run_times": {"this_property": ["HSE06 single point with band energies (6 atoms, 72 k-points, bands at 5 k-points): 16 s on 16 vCPUs (Intel Xeon).", "r²SCAN single point, 2 runs (6 atoms): 14 s (72 k-points) and 23 s (240 k-points) on 4 vCPUs (Intel Xeon).", "r²SCAN single point with band energies, 3 runs (6 atoms, 72 k-points): from 9 s (bands at 27 k-points) to 24 s (bands at 133 k-points) on 4 vCPUs (Intel Xeon), summing to 44 s.", "r²SCAN+SOC single point with band energies (6 atoms, 72 k-points, with a search for the band edges over many further k-points): 18 s on 16 vCPUs (Intel Xeon).", "Together these used 14 vCPU-minutes.", "Of these, the runs added for a study of the band edges with spin–orbit coupling (methods run: r²SCAN, r²SCAN+SOC) used 10 vCPU-minutes.", "A calculation may also rest on runs that weren't added for it."]}}